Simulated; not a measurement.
{"formula": "Gd6WO12", "space_group": "R-3", "property": "relaxed structure and formation energy", "method": {"name": "r²SCAN", "program": "dft", "known_error": "On oxides and halides in our tests, it missed measured formation enthalpies by 0.07 eV per atom and volumes by 1% on average. Its competing phases and elements may have used any of our builds. Put on one zero, their energies agreed within 0.13 meV per atom in nine of ten, but about one magnetic run in fifty ended in another state."}, "notes": ["A learned potential took the relaxation's first steps, and DFT finished it. No distortion of lower symmetry was looked for, except any that an order of spins or orbitals brings, so the crystal may be unstable against one.", "The values with spin–orbit coupling rest on a further run, with no atom moved and the spins started along c. All the others leave it out.", "The hull is built from a list of measured and predicted phases of these elements, in the same method. Most of those were relaxed by a learned potential and then loosely by DFT, which in a few left the potential's cell as it was.", "In our tests the cohesive energies of 22 transition metals missed by 0.4 eV per atom on average, and a compound carries its elements' errors in proportion.", "A label such as O1 counts that element's sites, in the structure's order.", "The formation energy is relative to ferromagnetic hcp Gd, bcc W and O₂ molecules.", "Our list of phases has no other structure of this formula, so none was compared.", "The relaxed crystal is itself among the listed phases, one from the Materials Project.", "In a wide-gap oxide of Ti, V, Nb, Ta, Mo or W, the gap in r²SCAN is typically 0 to 15% below the measured edge of absorption, by our tests.", "With spin–orbit coupling a gap in r²SCAN is usually too narrow, so it needn't be nearer the real one than the gap without.", "r²SCAN can choose the wrong magnetic order, or give one to a crystal that really has none."], "values": {"formation_energy_eV_per_atom": -3.516, "energy_above_hull_meV_per_atom": 0, "cohesive_energy_eV_per_atom": 7.0, "band_gap_eV": 3.26, "gap_is_direct": false, "least_direct_gap_eV": 3.3, "density_g_per_cm3": 8.18, "volume_Å3_per_atom": 14.09, "magnetic_order": "antiferromagnetic", "kind_of_order_is_decided_in_this_method": true, "net_moment_μB_per_formula_unit": 0.0, "formation_energy_with_spin_orbit_eV_per_atom": -3.513, "band_gap_with_spin_orbit_eV": 3.13, "dimensions_of_bonding": 3, "is_polar": false, "nearest_neighbours_Å": {"W–O": 1.94, "Gd–O": 2.22}, "neighbours": {"Gd": "7 O at 2.22 to 2.70 Å", "W": "6 O at 1.94 Å [WO₆ octahedron, angles 86 to 94°]", "O1": "4 Gd at 2.22 to 2.32 Å", "O2": "1 W at 1.94 Å and 3 Gd (1 at 2.42, 1 at 2.47 and 1 at 2.70 Å)"}, "shortest_distances_of_other_pairs_Å": {"Gd–Gd": 3.61, "Gd–W": 3.62}, "lowest_mixture_of_other_formulas": [{"formula": "Gd2O3", "space_group": "Ia-3", "share_of_atoms": 0.526, "formation_energy_eV_per_atom": -3.722, "structure_is_from": "the Materials Project"}, {"formula": "Gd2WO6", "space_group": "P2/c", "share_of_atoms": 0.474, "formation_energy_eV_per_atom": -3.247, "structure_is_by_analogy": true}], "energy_above_that_mixture_meV_per_atom": -19}, "measured": ["Measured on Gd6WO12 (phase not stated): formation enthalpy -3.4968 eV/atom (298 K).", "Measured on Gd6WO12 (phase not stated): formation enthalpy -6410.3 kJ/mol, or -3.4968 eV/atom (298 K).", "Measured on Gd6WO12 (phase not stated): formation enthalpy -6410.3 kJ/mol (298 K)."], "structure": {"cell": {"a": 9.896, "c": 9.472}, "sites": [["Gd", "18f", 0.044, 0.2558, 0.6448], ["W", "3a", 0, 0, 0], ["O", "18f", 0.0339, 0.2242, 0.4013], ["O", "18f", 0.0386, 0.1808, 0.8893]], "relaxed_in": "r²SCAN", "before_relaxation": {"source": "a calculated one from the Materials Project", "space_group": "R-3", "cell": {"a": 9.904, "c": 9.473}, "sites": [["Gd", "18f", 0.0438, 0.2557, 0.6448], ["W", "3a", 0, 0, 0], ["O", "18f", 0.0338, 0.2239, 0.4011], ["O", "18f", 0.0381, 0.1811, 0.8891]]}}, "notes_on_the_results": {"notes": ["Through its 7 O, Gd shares edges with 8 Gd and 1 W, and corners with 2 Gd and 1 W. Through its 6 O, W shares edges with 6 Gd, and corners with 6 Gd.", "The band gap is indirect, from a point near k = (0.4, −0.37, 0.25) to a point near k = (0.03, 0.92, 0.07). The least direct gap lies at a point near k = (0.55, 0.3, 0.11). Here k is in the reciprocal axes of the conventional cell."]}, "run_times": {"relaxation_and_ground_state": ["r²SCAN single point, 4 runs (19 atoms, spin-polarised): from 14 s (4×4×4 k-mesh, light settings) to 24 s (54 k-points) on 4 vCPUs (AMD EPYC), summing to 76 s.", "r²SCAN single point, 14 runs (spin-polarised): from 6 s (19 atoms, 54 k-points, light settings) to 49 s (19 atoms, 160 k-points) on 16 vCPUs (AMD EPYC), summing to 3.9 min.", "r²SCAN relaxation (19 atoms, 54 k-points, spin-polarised, 6 steps): 15 s on 16 vCPUs (AMD EPYC).", "r²SCAN single point with band energies, 3 runs (19 atoms, 160 k-points, spin-polarised): from 23 s (bands at 15 k-points) to 47 s (bands at 67 k-points) on 16 vCPUs (AMD EPYC), summing to 1.8 min.", "r²SCAN single point with band energies (19 atoms, 3×3×3 k-mesh, bands at 12 k-points, spin-polarised): 38 s on 4 vCPUs (Intel Xeon Platinum 8259CL).", "r²SCAN+SOC single point with band energies, 2 runs (19 atoms, 3×3×3 k-mesh): 2.2 min (bands at 12 k-points) and 20 min (with a search for the band edges over many further k-points) on 16 vCPUs (AMD EPYC).", "Together these used 7.7 vCPU-hours."]}}